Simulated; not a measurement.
{"formula": "Ba2SrUAs4", "space_group": "P2/m", "property": "magnetic ground state among collinear orders", "method": {"name": "r²SCAN+rVV10", "program": "dft", "known_error": "On compounds of Ce, Yb and the actinides in our tests, it told rightly whether a magnet has a net moment or is an antiferromagnet in 29 of 41, and gave moments to 30 of 43 that have no magnetic order. Its competing phases and elements may have used any of our builds. Put on one zero, their energies agreed within 0.13 meV per atom in nine of ten, but about one magnetic run in fifty ended in another state."}, "notes": ["The moments are spins alone, and a site's is that within a sphere whose radius is about 0.4 of its atom's shortest bond.", "A label such as As1 counts that element's sites, in the structure's order.", "The values with spin–orbit coupling rest on a further run, with no atom moved and the spins started along c. All the others leave it out. A small change in an actinide's spin doesn't show that the coupling matters little.", "A partly filled 5f shell has several states in r²SCAN, and a calculation can end in one that is up to 0.1 eV per atom above the lowest, with another gap and another ranking of the magnetic orders. In our tests, r²SCAN's volumes for metals with moments on uranium ran from 4% too small to 7% too large.", "The moments on uranium are the spins alone, without the orbital moment, which opposes the spin and is usually as large or larger. The real moments on uranium, and their order, may be quite different, and in many such metals they vanish.", "DFT can miss strong correlation in the 5f bands of uranium, so the real states at the Fermi level may be quite different.", "r²SCAN+rVV10 can give a metal moments that are too large, or that the real one lacks, and can choose the wrong order."], "caution": "Some of these results are doubtful; see the notes after them.", "structure": {"cell": {"a": 7.607, "b": 4.445, "c": 7.812, "beta": 109.29}, "sites": [["Ba", "1a", 0, 0, 0], ["Ba", "1e", 0.5, 0.5, 0], ["Sr", "1f", 0, 0.5, 0.5], ["U", "1g", 0.5, 0, 0.5], ["As", "2m", 0.2738, 0, 0.7104], ["As", "2n", 0.2907, 0.5, 0.2977]], "relaxed_in": "r²SCAN+rVV10", "starting_structure": "a calculated one from the Alexandria database"}, "values": {"magnetic_order": "antiferromagnetic", "kind_of_order_is_decided_in_this_method": true, "net_moment_μB_per_formula_unit": 0.0, "site_moments_μB": {"U": [0.99, -0.99], "As1": [0.1, -0.1], "As2": [0.12, -0.12]}, "with_spin_orbit": {"sizes_of_spin_moments_μB": {"U": 0.62}}, "without_it_on_the_same_k_points": {"sizes_of_spin_moments_μB": {"U": 1.0}}, "list_of_orders": [{"order": "the ground state's order (spins opposed in none of the U–U pairs at 4.45 Å, all at 7.61 Å and none at 7.81 Å)", "energy_meV_per_magnetic_atom": -11.6}, {"order": "spins opposed in none of the U–U pairs at 4.45 Å, none at 7.61 Å and all at 7.81 Å", "energy_meV_per_magnetic_atom": -11.2}, {"order": "spins opposed in none of the U–U pairs at 4.45 Å, all at 7.61 Å and all at 7.81 Å", "energy_meV_per_magnetic_atom": -8.2}, {"order": "parallel spins on U", "energy_meV_per_magnetic_atom": 0}, {"order": "spins opposed in all of the U–U pairs at 4.45 Å, none at 7.61 Å and none at 7.81 Å", "energy_meV_per_magnetic_atom": 11.3}]}, "ground_state": {"method": "r²SCAN+rVV10", "program": "dft", "energy_above_hull_meV_per_atom": 112}, "notes_on_the_results": {"notes": ["By their coarse meshes of k-points, the list's energies can be several meV off.", "Spins are parallel out to 4.45 Å, and opposed in all of the U–U pairs at 7.61 Å and in none at 7.81 Å. The spins form alternating (100) layers, 7.2 Å apart.", "This is the lowest state found from nine collinear starts. The list's distances and energies, per U, are from rougher runs with fewer k-points, on the structure relaxed from parallel spins. With the full k-points, and relaxed only where that promised a gain, this state lies 11.2 meV per U below the state whose large U spins are parallel. Relaxing this order promised next to no gain, so its structure is the one to which the parallel start relaxed. The list leaves out further states, from +11.5 up."]}}